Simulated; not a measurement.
{"formula": "OsO4", "space_group": "C2/c", "property": "relaxed structure and ground state", "method": {"name": "PBEsol", "program": "dft", "in_general": "The crystal is relaxed with density functional theory in a plane-wave PAW code, using PBEsol, a GGA functional, with spin. DFT starts from a learned potential's guess (PET-MAD or PET-OMat) where that lies near the starting structure, and from the starting structure too where the guess goes far. A few collinear magnetic orders are tried wherever a moment survives, and the relaxation keeps the starting symmetry unless such an order lowers it. All this is at 0 K, for perfectly ordered crystals, without zero-point energy, spin–orbit coupling, a Hubbard U or long-range dispersion forces.", "caveats": ["An early structure has it in C2. This is the later one, in C2/c."]}, "structure": {"cell": {"a": 9.718, "b": 4.696, "c": 8.822, "beta": 116.32}, "sites": [["Os", "4e", 0, 0.251, 0.25], ["O", "8f", 0.1113, 0.0411, 0.4171], ["O", "8f", 0.1141, 0.4608, 0.1957]], "relaxed_in": "PBEsol", "starting_structure": "a calculated one from the Materials Project", "before_relaxation": {"space_group": "C2/c", "cell": {"a": 9.322, "b": 4.436, "c": 8.466, "beta": 116.43}, "sites": [["Os", "4e", 0, 0.2467, 0.25], ["O", "8f", 0.1172, 0.0232, 0.4252], ["O", "8f", 0.1192, 0.47, 0.1927]]}}, "values": {"volume_Å3_per_atom": 18.05, "density_g_per_cm3": 4.68, "formation_energy_eV_per_atom": -0.986, "band_gap_eV": 3.53, "least_direct_gap_eV": 3.57, "magnetic_order": "none"}, "notes_on_the_results": {"notes": ["Relaxed OsO₄: space group C2/c, 10 atoms in the primitive cell, 18.05 Å³ per atom, 4.68 g/cm³", "Neighbours: Os has 4 O at 1.70 Å [OsO₄ tetrahedron]. O1 has 1 Os at 1.70 Å. O2 has 1 Os at 1.70 Å.", "The strongest bonds, judged by their lengths, form separate OsO₄ groups, and the shortest contact between those is O–O at 3.12 Å.", "Formation energy: −0.986 eV per atom, from hcp Os (space group P6_3/mmc) and O₂ molecules.", "Magnetism: no moments survive from a start with parallel spins.", "Band gap (PBEsol): 3.53 eV, indirect, from the zone-boundary point k = (0.5, 0.5, −0.5) to the zone-boundary point k = (1, 0, 0). The least direct gap is 3.57 eV, at the zone-boundary point k = (1, 0, 0). Here k is in the reciprocal axes of the conventional cell."]}, "run_times": {"this_calculation": ["PBEsol single point (10 atoms, 64 k-points, spin-polarised): 6 s on 4 vCPUs (Intel Xeon).", "PBEsol relaxation (10 atoms, 64 k-points, 10 steps): 12 s on 4 vCPUs (Intel Xeon).", "PBEsol relaxation (10 atoms, 240 k-points, 2 steps): 6 s on 16 vCPUs (AMD EPYC).", "PBEsol single point with band energies, 2 runs (10 atoms, 64 k-points): 6 s (bands at 23 k-points) and 8 s (bands at 103 k-points) on 4 vCPUs (Intel Xeon).", "Together these used 3.7 vCPU-minutes."]}}